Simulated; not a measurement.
{"formula": "Ba2Co2ClF7", "space_group": "P2_1/m", "property": "band gap", "method": {"name": "HSE06, without phonons or spin–orbit coupling", "program": "dft", "known_error": "In our tests on 44 magnetic insulators of 3d metals, HSE06 missed the measured gap, mostly an edge of absorption, by 0.7 eV on average, and was usually too wide."}, "notes": ["The least direct gap is taken within one spin.", "HSE06's band edges were sought on its k-mesh, at points where the ground state's bands lie at or near their edges, and where its own levels pointed to a narrower gap. So a place that symmetry doesn't fix is usually taken from those bands, and is only rough.", "Excitations within a partly filled d shell can absorb light far below this gap.", "Coordinates of k are in the reciprocal axes of the conventional cell.", "The remaining notes are on the crystal's structure and ground state.", "r²SCAN+U can choose the wrong magnetic order, or give one to a crystal that really has none."], "structure": {"cell": {"a": 7.666, "b": 5.815, "c": 8.943, "beta": 106.96}, "sites": [["Ba", "2e", 0.1662, 0.25, 0.4109], ["Ba", "2e", 0.204, 0.25, 0.9275], ["Co", "2e", 0.6725, 0.25, 0.2664], ["Co", "2e", 0.6859, 0.25, 0.8266], ["Cl", "2e", 0.6212, 0.25, 0.5318], ["F", "2e", 0.7537, 0.25, 0.0672], ["F", "4f", 0.126, 0.5055, 0.159], ["F", "4f", 0.1396, 0.4997, 0.6545], ["F", "4f", 0.4927, 0.0023, 0.1669]], "relaxed_in": "r²SCAN+U (U = 2.3 eV on Co)", "starting_structure": "a measured one from the Crystallography Open Database"}, "values": {"band_gap_eV": 4.93, "gap_type": "between opposite spins", "valence_top_at": "near k = (0.5, 0.33, 0)", "conduction_bottom_at": "zone-boundary point k = (0.5, 0, 0)", "least_direct_gap_eV": 5.01, "least_direct_gap_at": "Γ", "sizes_of_the_largest_moments_within_atomic_spheres_μB": {"Co": 2.62}}, "ground_state": {"method": "r²SCAN+U", "program": "dft", "energy_above_hull_meV_per_atom": 0, "band_gap_eV": 3.77, "magnetic_order": "ferrimagnetic"}, "notes_on_the_results": {"notes": ["The valence top is in the spin of the positive moments, and the conduction bottom in the other.", "The remaining notes are on the crystal's structure and ground state.", "Its opposed Co moments are equal, as in an antiferromagnet, and it counts as ferrimagnetic only because no symmetry relates their sites."]}, "run_times": {"this_property": ["HSE06 single point with band energies (24 atoms, 18 k-points, bands at 9 k-points, spin-polarised): 2.1 min on 16 vCPUs (AMD EPYC)."]}}